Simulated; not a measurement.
{"material": "amorphous Si₇₉Mg₁₃Al₈ oxide", "nominal_atomic_percent": {"Al": 2.83, "Mg": 4.59, "O": 64.66, "Si": 27.92}, "how_its_cells_were_made": "The learned potential PET-MAD-S 1.6 cooled 6 melts of about 100 atoms (starting temperature 4100 to 4300 K) at 91 to 95 K/ps, with its pressure corrected to DFT's, to 45% of their starting temperature, and then to 300 K in a few ps. VASP, in r²SCAN+rVV10 without spin, then relaxed each glass's atoms and volume at 0 K. Springs kept the hot anions from pairing. So fast a quench leaves more disorder than a real glass has, and the composition may really crystallise or unmix.", "cell": "Number 1 of 6. One cell's values scatter about the glass's.", "atoms_in_the_cell": {"Al": 2, "Mg": 5, "O": 64, "Si": 28}, "structure": {"method": "A learned potential's quench, last relaxed in r²SCAN+rVV10 by our DFT code.", "cubic_cell_side_angstrom": 10.941, "positions_angstrom": {"Al": [[7.88, 3.39, 1.04], [8.45, 8.28, 3.26]], "Mg": [[8.29, 5.17, 3.28], [8.27, 0.28, 2.85], [3.79, 7.87, 10.93], [0.01, 2.46, 9.73], [5.62, 5.51, 0.35]], "O": [[7.26, 9.3, 2.46], [4.18, 5.04, 1.49], [6.34, 10.2, 0.26], [9.51, 4.08, 4.54], [4.45, 2.65, 9.41], [5.0, 2.19, 3.29], [3.02, 3.43, 4.44], [3.09, 0.64, 10.48], [9.57, 9.89, 8.02], [3.68, 9.61, 6.28], [3.5, 7.18, 7.25], [9.11, 3.46, 10.49], [7.12, 3.58, 3.09], [1.02, 8.13, 3.54], [2.82, 7.29, 1.8], [1.82, 2.54, 9.2], [1.0, 10.67, 4.01], [6.42, 3.62, 10.82], [3.62, 1.03, 5.27], [5.43, 7.81, 0.96], [9.1, 6.88, 2.44], [3.17, 9.6, 2.96], [9.8, 6.09, 0.02], [0.01, 0.5, 6.57], [7.64, 1.49, 1.23], [7.98, 7.55, 7.18], [9.88, 5.71, 6.62], [6.97, 1.05, 4.37], [0.11, 4.56, 9.32], [0.65, 3.06, 3.36], [7.56, 9.73, 5.62], [7.8, 7.36, 4.58], [4.52, 6.46, 9.64], [9.64, 9.53, 3.38], [3.42, 7.56, 4.57], [8.3, 1.18, 6.55], [2.72, 1.32, 2.82], [0.47, 0.34, 10.06], [9.37, 3.76, 2.06], [1.37, 10.58, 1.39], [2.63, 5.04, 8.56], [0.96, 4.65, 5.43], [10.56, 9.01, 10.06], [5.96, 3.21, 5.53], [8.77, 10.73, 10.6], [1.88, 5.29, 2.97], [1.16, 6.95, 9.31], [2.22, 9.14, 10.27], [10.2, 3.04, 6.85], [7.51, 5.42, 1.15], [7.38, 5.13, 6.44], [1.11, 9.23, 7.88], [7.92, 7.96, 0.33], [3.42, 0.77, 7.89], [8.51, 5.51, 8.82], [9.52, 1.48, 3.55], [6.63, 3.28, 8.12], [4.89, 5.01, 7.28], [6.72, 1.27, 9.65], [5.64, 7.92, 5.98], [1.85, 5.32, 0.26], [5.74, 0.35, 6.66], [9.72, 1.29, 8.75], [10.69, 8.98, 5.68]], "Si": [[6.17, 4.13, 6.84], [2.63, 8.08, 3.25], [7.13, 0.34, 5.86], [9.54, 4.89, 9.91], [1.63, 4.12, 4.05], [1.49, 5.39, 9.63], [1.8, 10.69, 10.8], [10.83, 9.87, 7.01], [9.95, 10.54, 9.53], [9.97, 2.95, 3.31], [3.15, 1.72, 9.21], [7.36, 0.5, 10.9], [8.44, 6.01, 7.29], [10.39, 4.35, 5.9], [3.94, 5.94, 8.22], [4.11, 0.21, 6.56], [4.04, 8.06, 6.01], [8.59, 6.62, 0.92], [0.11, 9.34, 4.14], [9.77, 1.49, 7.14], [6.34, 2.6, 4.06], [2.73, 5.6, 1.62], [2.08, 10.81, 2.82], [7.22, 8.15, 5.87], [6.66, 8.8, 1.0], [6.05, 2.73, 9.53], [0.96, 8.51, 9.34], [3.59, 2.0, 3.99]]}}, "density": {"method": "The volume that VASP's r²SCAN+rVV10 gave after the learned potential's quench.", "known_error": "It was 4% from the measured density (root mean square) in 45 oxide glasses and dense films.", "g_per_cm3": 2.52}, "thermal_conductivity": {"method": "Calculated by the harmonic theory of Allen and Feldman, in r²SCAN+rVV10 without spin, by our plane-wave PAW DFT code. That relaxed the cell's atoms again at its volume, to 0.003 eV/Å, and found its force constants by perturbation theory, at 500 eV and Γ. They were interpolated to 4×4×4 wavevectors, with the long-ranged forces of the Born charges. A mode's diffusivity sums its couplings to the others by the heat flux, and we gave that sum's delta function a Gaussian's standard deviation of 1.5 meV, which is four spacings of the lower half of the modes. The modes have Bose–Einstein statistics, and the structure is frozen at every temperature. Anharmonicity, the long free paths of sound waves, any electrons' heat and a film's interfaces are left out.", "known_error": "It usually reads low, and it failed its check on films. For about 55 bulk oxide glasses at room temperature, it gave a median 0.8 of the measured value, and 0.65 to 1.1 for eight in ten. About a quarter of those were measured as diffusivities, which we multiplied by our own heat capacities. For 19 oxide and nitride films the median was 0.8 too, but that range was 0.5 to 1.6, and it predicted the changes between one laboratory's films no better than assuming none. In–Zn and In–Ga–Zn oxides read 0.45 to 0.75, and no oxide of Hf or Zr could be checked. Other temperatures are nearly unchecked, and the cold values can be much lower still, as Si₃N₄'s was at 100 K.", "at_300_k_w_per_m_k": 0.98, "along_x_y_and_z_at_300_k_w_per_m_k": [0.968, 0.984, 0.99], "by_temperature_w_per_m_k": {"100 K": 0.485, "150 K": 0.68, "200 K": 0.814, "250 K": 0.91, "300 K": 0.98, "400 K": 1.08, "500 K": 1.14, "600 K": 1.18}}, "dielectric_response": {"method": "Perturbation theory in r²SCAN+rVV10 by our DFT code, on a shifted 2×2×2 mesh, with the ions' part from the harmonic modes at Γ. One soft mode can dominate that part in a cell.", "known_error": "These weren't themselves checked against measurements. In 356 oxide cells both constants were a median 2% above those of a method in VASP, whose static constant erred by about 25% against measured oxides. That one was 1.6 to 1.8 times too high for five of nine films with much La or Zr, and only 0.4 to 0.6 of the four highest measured constants, those of Nb₂O₅, SrTa₂O₆, LaLuO₃ and a bismuth borate.", "electronic_dielectric_constant": 2.34, "static_dielectric_constant": 5.12, "mean_born_charges_e": {"Al": 2.78, "Mg": 2.06, "O": -1.65, "Si": 3.2}}, "run_times": ["r²SCAN+rVV10 relaxation, perturbation theory with a field and Allen–Feldman sums in our DFT code (99 atoms): 345 s on 16 vCPUs (AMD EPYC)."]}